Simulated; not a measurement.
{"formula": "LiTl3Mo2O8", "space_group": "P6_3mc", "property": "spin–orbit splittings at the band edges", "method": {"name": "r²SCAN with spin–orbit coupling", "program": "dft", "known_error": "In our tests on 11 semiconductors with no atom heavier than tellurium, r²SCAN's split-off energies were typically 5% under the measured ones (in Carrier and Wei, arXiv:cond-mat/0403409), while its gaps are usually too narrow, and its spin splittings have had only one test against measurement (Sakano et al., arXiv:1205.3005)."}, "notes": ["The bands, and so the gap, were made self-consistent with spin–orbit coupling, with no atom moved.", "Coordinates of k are in the reciprocal axes of the conventional cell.", "The remaining notes are on the crystal's structure and ground state.", "In a wide-gap oxide of Ti, V, Nb, Ta, Mo or W, the gap in r²SCAN is typically 0 to 15% below the measured edge of absorption, by our tests.", "With spin–orbit coupling a gap in r²SCAN is usually too narrow, so it needn't be nearer the real one than the gap without."], "values": {"r²SCAN_gap_without_the_coupling_eV": 3.97, "r²SCAN_gap_with_the_coupling_eV": 3.82, "valence_top_at": "M", "conduction_bottom_at": "near k = (0.25, 0, 0)", "valence_spin_splitting_meV": 0, "valence_spin_splitting_coefficient_α_eV_Å": "under 0.05", "conduction_spin_splitting_meV": 92}, "structure": {"cell": {"a": 6.007, "c": 15.779}, "sites": [["Li", "2b", "1/3", "2/3", 0], ["Tl", "2a", 0, 0, 0.1021], ["Tl", "2a", 0, 0, 0.3575], ["Tl", "2b", "1/3", "2/3", 0.199], ["Mo", "2b", "1/3", "2/3", 0.5023], ["Mo", "2b", "1/3", "2/3", 0.7724], ["O", "2b", "1/3", "2/3", 0.391], ["O", "2b", "1/3", "2/3", 0.8824], ["O", "6c", 0.1711, 0.8289, 0.7366], ["O", "6c", 0.4932, 0.5068, 0.5421]], "relaxed_in": "r²SCAN", "starting_structure": "a measured one from the Crystallography Open Database"}, "ground_state": {"method": "r²SCAN", "program": "dft", "energy_above_hull_meV_per_atom": 0, "magnetic_order": "none"}, "notes_on_the_results": {"notes": ["Without the coupling, neither edge is a threefold level that lies clear of the other bands, so no split-off energy is given.", "Spins at the valence edge: the band's two branches lie within 1 meV of each other. Near M they have no splitting that is linear in k, or one with a coefficient under 0.05 eV Å. The fit gives about 0.021, which is too small to be resolved here.", "Spins at the conduction edge: the band's two branches lie 92 meV apart. The edge is a valley away from the k-points at which time reversal makes them meet, so it has no linear coefficient. Of such points the band comes nearest to the edge at Γ, 27 meV higher, near which its branches part by 2αk, with α of 0.26 eV Å across [0 0 1] and next to nothing along it."]}, "run_times": {"this_property": ["r²SCAN+SOC single point with band energies (28 atoms, 32 k-points, with a search for the band edges over many further k-points): 90 s on 16 vCPUs (AMD EPYC)."]}}